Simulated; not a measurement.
{"material": "Au₂Bi on ZnO(000-1)", "family": "contacts to zinc oxide and gallium oxide", "design": {"semiconductor": "ZnO", "face": "(000-1)", "contact": "Au2Bi"}, "name": "Au₂Bi on ZnO(000-1)", "semiconductor": "ZnO", "semiconductor_face": "(000-1)", "contact": "Au2Bi", "contact_structure": "relaxed from COD 9013900", "contact_space_group": "Fd-3m", "spin": "none, so any magnetic order is left out", "terminating_element": null, "segregated_element": null, "method": "Periodic cells of alternating semiconductor and contact, each with two interfaces and its own orientation of the contact, which takes the strain. The learned potential PET-MAD chose each cell's endings and arrangement. Our DFT code then relaxed all but the semiconductor's middle in r²SCAN (PAW, 480 eV). A barrier joins r²SCAN's Fermi level to the bulk's HSE06 band edges through the electrostatic potential in that middle, with spin–orbit coupling in the valence edge. It is the named face's, and the interface energy is the mean of that face's and the opposite one's. The interface energy is against the bulk semiconductor and the strained contact, whose strain energy is the learned potential's, at the chemical potentials given, which are in the middle of any range that is left free, and against the pure element for any added atoms. That with no reservoir has each cell at the potentials that favour it least, of those that the two crystals allow. A relaxation has settled once its forces are under 0.12 eV/Å and the next step promises under 0.03 eV, or once they are under 0.35 eV/Å and two steps have gained under 0.03 eV.", "check_against_measurements": {"summary": "This method failed its comparison with measurements on such contacts. Against published electron barriers of 28 contacts on ZnO and β-Ga₂O₃, it was 0.57 eV off (root mean square), and 0.28 eV too low on average. The difference between two contacts was 0.75 eV off, which is worse than the 0.25 eV of predicting none, as it makes barriers vary with the metal far more than measured ones do. Compounds and interface energies are unchecked. That comparison came before the search was made to favour stoichiometric faces, and a rerun of most of its cases was still worse than predicting none. The calculated gaps of ZnO and β-Ga₂O₃ are only 2.50 and 4.19 eV, against a measured 3.35 (as quoted in Allen's thesis, University of Canterbury, 2008) and 4.88 (as quoted by Mock et al., Physical Review B 96, 245205, 2017), so hole barriers are probably too low. So these values are this method's, and aren't known to be a real contact's.", "properties": {}}, "notes": ["with one cell, the barrier is that of the arrangement found, and another search could give a different one", "on this polar face the barrier is rough, as the potential's slope in the semiconductor's middle is followed in a straight line to the face", "every interface is clean and at 0 K; the search lets the outer 3 to 4 Å of each crystal mix, which for a reactive metal can take up most or all of the contact, as that may be only 11 Å thick", "the search is short and can miss the lowest arrangement, and the barriers have no image lowering or band bending", "the k-mesh is shifted to leave out the zone's centre, so states at a band's very edge aren't sampled; a negative barrier means that the Fermi level lies in the band, and its size is rough", "VASP supplied the band edges' small steps from the k-mesh to the true extrema, and the spin–orbit shift", "in choosing the cells, any more or less O than a stoichiometric face has was priced at whichever end of the semiconductor's range of chemical potentials favours it least", "the search could add or remove outer atoms, so the element that meets the contact needn't be the one that usually ends this face"], "caution": "Some of these results are doubtful; see the notes after them.", "electron_barrier_eV": 0.17, "hole_barrier_eV": 2.33, "hse06_band_gap_eV": 2.5, "interface_energy_J_per_m2": 0.79, "interface_energy_with_no_reservoir_J_per_m2": 0.79, "values_are": "means over the cells", "cells_without_a_result": 0, "barrier_standard_error_eV": 0.27, "barrier_standard_error_is": "from the 0.27 eV by which such a contact's cells usually scatter", "chemical_potentials_against_the_elements_eV": {"Zn": -1.64, "O": -1.64, "Au": 0.02, "Bi": 0.02}, "cells": [{"contact_face": "(111)", "contact_strains_percent": [-1.2, -1.2], "area_angstrom2": 27.3, "formula": "Au12Bi6O27Zn27", "electron_barrier_eV": 0.17, "hole_barrier_eV": 2.33, "interface_energy_J_per_m2": 0.79, "rough_electron_barrier_at_the_opposite_face_eV": 0.19, "k_mesh": [6, 6, 1], "largest_force_eV_per_angstrom": 0.064, "relaxation_settled": true, "thickest_mixed_layer_angstrom": 0.0, "contact_atoms": 18, "contact_atoms_over_3.6_angstrom_from_the_semiconductors": 12, "structure_from_the_learned_potential": {"lattice_angstrom": [[4.858, 2.805, 0.0], [-4.858, 2.805, 0.0], [-0.029, -1.934, 38.056]], "species": ["Bi", "Au", "Bi", "Au", "Au", "Au", "Zn", "Zn", "Zn", "O", "O", "O", "Zn", "Zn", "Zn", "O", "O", "O", "Zn", "Zn", "Zn", "O", "O", "O", "Zn", "Zn", "Zn", "O", "O", "O", "Zn", "Zn", "Zn", "O", "O", "O", "Zn", "Zn", "Zn", "O", "O", "O", "Zn", "Zn", "Zn", "O", "O", "O", "Zn", "Zn", "Zn", "O", "O", "O", "Zn", "Zn", "Zn", "O", "O", "O", "Bi", "Au", "Bi", "Au", "Au", "Au", "Bi", "Au", "Bi", "Au", "Au", "Au"], "cartesian_positions_angstrom": [[4.863, 2.842, -16.101], [-1.649, 2.804, -15.451], [1.623, 2.822, -14.562], [-3.25, 2.584, -13.088], [-0.601, 1.52, -13.099], [-1.001, 4.34, -13.106], [0.001, 5.62, -10.877], [-1.617, 2.815, -10.838], [1.62, 2.816, -10.549], [-3.236, 3.736, -10.112], [-1.604, 0.953, -10.112], [-0.012, 3.76, -10.112], [-0.014, 3.758, -8.108], [-3.238, 3.728, -8.109], [-1.601, 0.951, -8.109], [1.621, 2.813, -7.541], [-1.618, 2.812, -7.505], [0.002, 0.008, -7.503], [-1.619, 2.808, -5.512], [0.0, 0.004, -5.51], [1.62, 2.808, -5.539], [1.62, 0.944, -4.917], [-1.623, 0.937, -4.917], [0.005, 3.741, -4.917], [1.619, 0.935, -2.929], [-1.619, 0.935, -2.929], [0.0, 3.74, -2.929], [-1.619, 2.805, -2.296], [0.0, 0.0, -2.296], [1.619, 2.805, -2.296], [-1.619, 2.805, -0.316], [0.0, 0.0, -0.316], [1.619, 2.805, -0.316], [1.619, 0.935, 0.316], [-1.619, 0.935, 0.316], [0.0, 3.74, 0.316], [1.619, 0.935, 2.296], [-1.619, 0.935, 2.296], [0.0, 3.74, 2.296], [-1.619, 2.805, 2.929], [0.0, 0.0, 2.929], [1.619, 2.805, 2.929], [-1.627, 2.803, 4.902], [0.004, 0.0, 4.901], [1.619, 2.794, 4.901], [1.618, 0.931, 5.56], [-1.621, 0.931, 5.534], [-0.001, 3.736, 5.528], [3.237, 3.731, 7.497], [-0.001, 3.732, 7.488], [-3.24, 3.732, 7.536], [-1.608, 2.791, 8.148], [-0.013, 5.595, 8.149], [1.617, 2.811, 8.149], [-1.567, 2.798, 10.115], [-0.023, 5.546, 10.116], [1.585, 2.838, 10.116], [-3.24, 3.728, 10.611], [-0.002, 3.728, 10.838], [3.237, 3.728, 10.803], [-3.232, 3.727, 12.947], [0.001, 3.726, 13.239], [3.246, 3.728, 13.124], [0.606, 5.19, 15.61], [0.951, 2.414, 15.633], [-1.622, 3.505, 15.646], [3.214, 3.703, 17.146], [-3.298, 3.675, 17.947], [-0.015, 3.706, 18.594], [2.429, 2.31, 20.235], [-2.452, 2.312, 20.3], [-0.008, 0.924, 20.326]]}, "structure_relaxed_in_r2scan": {"lattice_angstrom": [[4.858, 2.805, 0.0], [-4.858, 2.805, 0.0], [0.0, -1.925, 38.1]], "species": ["Bi", "Au", "Bi", "Au", "Au", "Au", "Zn", "Zn", "Zn", "O", "O", "O", "Zn", "Zn", "Zn", "O", "O", "O", "Zn", "Zn", "Zn", "O", "O", "O", "Zn", "Zn", "Zn", "O", "O", "O", "Zn", "Zn", "Zn", "O", "O", "O", "Zn", "Zn", "Zn", "O", "O", "O", "Zn", "Zn", "Zn", "O", "O", "O", "Zn", "Zn", "Zn", "O", "O", "O", "Zn", "Zn", "Zn", "O", "O", "O", "Bi", "Au", "Bi", "Au", "Au", "Au", "Bi", "Au", "Bi", "Au", "Au", "Au"], "cartesian_positions_angstrom": [[4.913, 2.828, -16.067], [-1.669, 2.778, -15.456], [1.628, 2.815, -14.725], [-3.255, 2.64, -13.084], [-0.643, 1.498, -13.091], [-0.951, 4.318, -13.114], [0.002, 5.622, -10.914], [-1.62, 2.816, -10.87], [1.616, 2.816, -10.566], [-3.234, 3.738, -10.106], [-1.608, 0.952, -10.111], [-0.015, 3.758, -10.11], [-0.018, 3.759, -8.133], [-3.238, 3.727, -8.131], [-1.6, 0.952, -8.134], [1.62, 2.813, -7.53], [-1.618, 2.811, -7.491], [0.001, 0.008, -7.491], [-1.619, 2.808, -5.52], [0.0, 0.004, -5.52], [1.62, 2.809, -5.55], [1.62, 0.944, -4.904], [-1.624, 0.936, -4.903], [0.005, 3.741, -4.903], [1.619, 0.935, -2.929], [-1.619, 0.935, -2.929], [0.0, 3.74, -2.929], [-1.619, 2.805, -2.296], [0.0, 0.0, -2.296], [1.619, 2.805, -2.296], [-1.619, 2.805, -0.316], [0.0, 0.0, -0.316], [1.619, 2.805, -0.316], [1.619, 0.935, 0.316], [-1.619, 0.935, 0.316], [0.0, 3.74, 0.316], [1.619, 0.935, 2.296], [-1.619, 0.935, 2.296], [0.0, 3.74, 2.296], [-1.619, 2.805, 2.929], [0.0, 0.0, 2.929], [1.619, 2.805, 2.929], [-1.626, 2.804, 4.906], [0.004, -0.001, 4.906], [1.618, 2.795, 4.906], [1.618, 0.931, 5.551], [-1.621, 0.931, 5.521], [-0.002, 3.736, 5.525], [3.237, 3.733, 7.493], [-0.003, 3.733, 7.497], [-3.241, 3.731, 7.539], [-1.612, 2.788, 8.137], [-0.016, 5.598, 8.136], [1.62, 2.81, 8.133], [-1.572, 2.799, 10.114], [-0.026, 5.553, 10.112], [1.586, 2.835, 10.108], [-3.243, 3.729, 10.617], [-0.002, 3.729, 10.781], [3.233, 3.728, 10.81], [-3.246, 3.728, 12.949], [0.009, 3.716, 13.279], [3.199, 3.725, 13.113], [0.621, 5.202, 15.626], [0.968, 2.417, 15.655], [-1.62, 3.508, 15.624], [3.246, 3.702, 17.157], [-3.27, 3.664, 17.981], [-0.095, 3.704, 18.573], [2.478, 2.297, 20.246], [-2.476, 2.293, 20.334], [0.002, 0.971, 20.348]]}}], "notes_on_the_results": {"notes": ["at electron barriers under 0.37 eV the Fermi level is inside r²SCAN's own conduction band, whose electrons may hold the barrier up"]}, "run_times": ["structure search with the learned potential PET-MAD (72 atoms): 445 s on 16 vCPUs (AMD EPYC).", "r²SCAN relaxation in our DFT code (72 atoms): 97 s on 16 vCPUs (AMD EPYC).", "r²SCAN single point in our DFT code (72 atoms): 152 s on 16 vCPUs (AMD EPYC)."]}